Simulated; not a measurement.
{"material": "amorphous Ni₅₅Ta₂₀Si₁₅Al₁₀", "nominal_atomic_percent": {"Al": 10.0, "Ni": 55.0, "Si": 15.0, "Ta": 20.0}, "how_its_cells_were_made": "The learned potential PET-MAD-S 1.6 cooled 6 melts of about 100 atoms (starting temperature 2200 to 2700 K) at 24 to 30 K/ps, with its pressure corrected to DFT's, to 45% of their starting temperature, and then to 300 K in a few ps. VASP, in r²SCAN at one k-point, without spin, then relaxed each glass's atoms and volume at 0 K. So fast a quench leaves more disorder than a real glass has, and the composition may really crystallise or unmix.", "cell": "Number 1 of 6. One cell's values scatter about the glass's.", "atoms_in_the_cell": {"Al": 10, "Ni": 55, "Si": 15, "Ta": 20}, "structure": {"method": "A learned potential's quench, relaxed in r²SCAN by VASP.", "cubic_cell_side_angstrom": 10.787, "positions_angstrom": {"Al": [[7.79, 4.98, 2.68], [2.39, 7.31, 9.54], [7.89, 9.88, 2.0], [2.1, 4.33, 9.22], [8.3, 1.22, 10.49], [0.44, 6.73, 5.71], [3.6, 5.43, 0.21], [10.45, 7.24, 8.51], [3.75, 7.85, 2.11], [8.22, 8.16, 6.95]], "Ni": [[4.2, 8.47, 8.42], [8.99, 2.45, 6.26], [8.8, 2.95, 8.87], [9.92, 5.36, 1.58], [3.26, 9.22, 0.12], [10.45, 0.82, 9.55], [3.64, 2.82, 4.98], [8.31, 3.56, 0.65], [0.8, 9.04, 10.1], [6.05, 0.15, 3.84], [9.09, 1.34, 1.85], [4.44, 3.41, 9.83], [10.76, 1.02, 5.23], [9.17, 10.23, 5.92], [10.57, 4.61, 8.34], [2.41, 3.71, 6.96], [0.01, 4.35, 5.85], [6.36, 0.76, 1.5], [7.09, 2.76, 2.69], [4.49, 6.84, 4.22], [2.26, 1.23, 6.54], [2.59, 3.05, 0.55], [1.61, 7.11, 1.27], [5.88, 8.64, 3.12], [7.48, 8.53, 0.14], [3.23, 9.85, 6.56], [0.73, 5.33, 3.54], [3.41, 5.33, 2.49], [2.36, 0.7, 4.09], [9.32, 5.75, 4.44], [2.29, 2.08, 9.1], [5.97, 2.38, 5.02], [9.9, 9.91, 3.26], [0.57, 5.79, 10.33], [5.41, 4.59, 3.76], [3.54, 9.21, 4.25], [2.0, 3.17, 2.97], [8.11, 6.99, 9.09], [6.66, 8.94, 8.49], [9.13, 9.39, 9.22], [6.1, 6.79, 7.54], [8.29, 7.47, 2.64], [4.09, 5.7, 8.56], [6.58, 10.5, 10.09], [2.08, 7.36, 3.82], [5.6, 4.63, 1.18], [1.53, 0.5, 0.12], [1.44, 8.42, 7.53], [7.57, 6.11, 0.58], [0.26, 10.49, 7.37], [7.67, 3.98, 4.89], [9.46, 8.09, 4.91], [4.09, 10.52, 2.3], [1.61, 5.95, 7.58], [6.4, 1.87, 9.06]], "Si": [[5.07, 10.57, 8.33], [2.49, 1.25, 1.89], [6.2, 2.68, 0.39], [4.36, 0.56, 5.22], [5.92, 6.55, 2.28], [9.17, 5.13, 10.01], [10.66, 7.47, 3.05], [10.21, 10.38, 0.73], [8.94, 0.63, 7.91], [5.47, 9.42, 0.94], [7.61, 9.28, 4.52], [1.36, 4.77, 1.46], [0.29, 1.08, 2.97], [7.0, 3.03, 7.16], [1.33, 2.74, 5.05]], "Ta": [[6.79, 0.43, 6.52], [5.29, 4.77, 6.3], [1.05, 9.42, 5.11], [3.34, 7.26, 6.42], [1.54, 9.53, 2.13], [0.3, 2.32, 7.61], [5.5, 8.89, 6.04], [6.94, 6.65, 4.86], [4.26, 0.94, 10.62], [9.92, 3.39, 3.5], [6.59, 4.66, 9.24], [8.3, 1.16, 4.18], [0.03, 2.94, 0.08], [8.46, 5.25, 6.97], [9.75, 7.7, 0.48], [2.71, 5.06, 4.89], [4.63, 2.42, 2.67], [2.39, 10.47, 8.74], [4.43, 2.23, 7.49], [5.54, 7.22, 10.15]]}}, "density": {"method": "The volume that VASP's r²SCAN gave after the learned potential's quench.", "known_error": "Against 31 measured amorphous metals it was 3% high on average, and its root-mean-square error in a change was 9%.", "g_per_cm3": 9.97}, "resistivity": {"method": "Calculated by the Kubo–Greenwood formula, in r²SCAN without spin, by our plane-wave PAW DFT code, at 500 eV on a shifted 3×3×3 mesh. The formula's delta function is broadened to a half-width of 0.1 eV at 1/e of its height. The conductivity is averaged over the axes. The structure is VASP's relaxed one, with no thermal motion, so the temperature enters only by the Fermi function. Spin–orbit coupling, localisation beyond the cell, and a real sample's impurities, voids and surfaces are left out.", "known_error": "It narrowly missed our bar on 93 measured amorphous metals with under 40% of Mn, Fe and Co. It was about 10% low on average, and the root-mean-square error of the logarithm was 26% (32% among films), against 53% for one constant. By a split made afterwards, the 71 that are based on transition metals give 21% against 28%, with 83% of clearly different pairs in the right order, where our bar is 85%. All ten that measure over 300 µΩ cm came out at 0.4 to 0.7 of that. Only one of the 93 held nitrogen, and none was a boride or phosphide of an early transition metal.", "cautions": ["Some of these results are doubtful; see the notes after them."], "at_300_k_microohm_cm": 193.0, "at_other_broadenings_microohm_cm": {"0.05 eV": 213.0, "0.2 eV": 183.0, "0.4 eV": 176.0}, "notes_on_the_results": {"cautions": ["In this cell, the program found no broadening at which the conductivity is level at 300 K.", "Among the checked alloys that were calculated at 100 to 200 µΩ cm, one constant did as well as this method (22%), so a small difference from another such alloy may not be real."]}}, "density_of_states": {"method": "Our sums over the same levels, in r²SCAN without spin, by our plane-wave PAW DFT code, each broadened by exp(−x²/s²) with s = 0.15 eV, and counting both spins.", "known_error": "It wasn't checked against measurements. A measured Sommerfeld coefficient is larger than the bare one, by the electrons' coupling to vibrations and spins.", "at_the_fermi_level_per_ev_and_atom": 0.59}, "run_times": ["r²SCAN ground state and Kubo–Greenwood sums in our DFT code (100 atoms): 191 s on 16 vCPUs (AMD EPYC)."]}